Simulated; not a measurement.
{"formula": "SrErIO6", "space_group": "P-31c", "property": "effective masses", "method": {"name": "r²SCAN without spin–orbit coupling or phonons, as the bare bands' conductivity masses, averaged over each edge's carriers at 300 K", "program": "Our DFT code and BoltzTraP2 26.3.1"}, "notes": ["A carrier's mass is the harmonic mean over directions.", "The distance to the next band is the least at one k-point, among the states within 0.1 eV of the edge.", "Real 4f levels, which are left out, can lie within the gap, and then take the place of a band edge.", "The remaining notes are on the crystal's structure and ground state.", "Er is calculated as trivalent, with its 4f electrons held in the core, so their moment and levels are left out. Its PAW file is pslibrary's, regenerated with an added f projector that was set by agreement with VASP.", "The gap in r²SCAN is usually too narrow, but the 4f levels that are left out, above all Pr's and Tb's, can really lie inside a wide gap, and make the real one narrower still.", "The ground state's values with spin–orbit coupling are our DFT code's without it, plus the changes that VASP finds in r²SCAN, since our DFT code can't add it with our PAW files that hold 4f electrons in the core."], "caution": "Some of these results are doubtful; see the notes after them.", "values": {"electron_mass_mₑ": 0.71, "electron_masses_by_direction_mₑ": {"in the ab plane": 0.63, "along c": 0.92}, "electron_density_of_states_mass_mₑ": 0.68, "effective_density_of_conduction_states_at_300_K_per_cm3": 1.4e+19, "conduction_bottom_at": "Γ", "distance_to_the_next_conduction_band_eV": 0.36, "hole_mass_mₑ": 5.6, "hole_masses_by_direction_mₑ": {"in the ab plane": 4.6, "along c": 9.5}, "hole_density_of_states_mass_mₑ": 8.5, "effective_density_of_valence_states_at_300_K_per_cm3": 6.2e+20, "valence_top_at": "M", "distance_to_the_next_valence_band_eV": 0.0}, "structure": {"cell": {"a": 5.561, "c": 10.189}, "sites": [["Sr", "2b", 0, 0, 0], ["Er", "2c", "1/3", "2/3", 0.25], ["I", "2d", "2/3", "1/3", 0.25], ["O", "12i", 0.0469, 0.3956, 0.645]], "relaxed_in": "r²SCAN", "starting_structure": "a calculated one from the Alexandria database"}, "ground_state": {"method": "r²SCAN", "program": "our DFT code", "energy_above_hull_meV_per_atom": 0, "magnetic_order_without_4f_moments": "none"}, "notes_on_the_results": {"on_the_method": {"known_error": "We have no test on bands as narrow as its holes', whose masses depend strongly on the functional, and whose real carriers often hop as small polarons."}}, "run_times": {"this_property": ["Our DFT code, r²SCAN single point with band energies (18 atoms, 48 k-points, bands at 35 k-points): 27 s on 4 vCPUs (Intel Xeon).", "Our DFT code, r²SCAN single point with band energies, 4 runs (18 atoms, 48 k-points): from 5 s (bands at 91 k-points) to 21 s (bands at 320 k-points) on 16 vCPUs, summing to 56 s.", "BoltzTraP2, band interpolation and Boltzmann transport (18 atoms, 8 bands, 292 irreducible k-points): 8 s on 4 vCPUs (Intel Xeon).", "Together these used 17 vCPU-minutes."]}}